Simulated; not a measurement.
{"series": "Responses to fields and strains: AlN with 4 X on cation sites and 4 Zr on cation sites, in a cell of 48 formula units, as a film at +2% strain", "what_changes": "the element X", "about": "These values are gathered from the members' own records, and the series may have further members that aren't given here. A pair of members is compared in the methods that have both. The methods disagree on it if two put it in opposite orders, each by more than any stated margin, and it's otherwise too close to tell if one is within that margin. Signs are counted likewise. A percentage is null where the mean size is within the margin. Agreement between methods doesn't show that they're right.", "quantities": [{"quantity": "the wurtzite phase's static permittivity along c", "methods_and_checks": ["DFT, for one domain at 0 K, from structures that the learned potential PET-MAD proposed. Each functional has its own relaxations. Against measurements, the static permittivity of stress-free cells in r²SCAN+rVV10 had errors of −35 to +15% (9 values) in AlN and its alloys."], "members": [{"member": "Mg", "r²SCAN+rVV10": 11.93, "r²SCAN": 11.92, "PBEsol": 12.93, "LDA": 12.63}, {"member": "Ca", "r²SCAN+rVV10": 11.97, "r²SCAN": 11.98, "PBEsol": 12.97, "LDA": 12.69}, {"member": "Zn", "r²SCAN+rVV10": 12.35, "r²SCAN": 12.39, "PBEsol": 13.39, "LDA": 13.02}], "agreement": {"margin": 0.05, "all methods": {"on_each_member's_sign": {"agree": 3, "disagree": 0}, "on_each_pair's_order": {"agree": 2, "disagree": 0, "too_close_to_tell": 1}}, "r²SCAN against r²SCAN+rVV10": {"on_each_member's_sign": {"agree": 3, "disagree": 0}, "on_each_pair's_order": {"agree": 2, "disagree": 0, "too_close_to_tell": 1}, "mean_difference": 0.0133, "mean_absolute_difference_as_percent_of_the_mean_size": 0.2, "mean_absolute_difference_in_changes_between_members_as_percent_of_their_mean_size": 11.9}, "PBEsol against r²SCAN+rVV10": {"on_each_member's_sign": {"agree": 3, "disagree": 0}, "on_each_pair's_order": {"agree": 2, "disagree": 0, "too_close_to_tell": 1}, "mean_difference": 1.01, "mean_absolute_difference_as_percent_of_the_mean_size": 8.4, "mean_absolute_difference_in_changes_between_members_as_percent_of_their_mean_size": 9.5}, "LDA against r²SCAN+rVV10": {"on_each_member's_sign": {"agree": 3, "disagree": 0}, "on_each_pair's_order": {"agree": 2, "disagree": 0, "too_close_to_tell": 1}, "mean_difference": 0.697, "mean_absolute_difference_as_percent_of_the_mean_size": 5.8, "mean_absolute_difference_in_changes_between_members_as_percent_of_their_mean_size": 11.9}}}, {"quantity": "the wurtzite phase's e33, in C/m²", "methods_and_checks": ["DFT, for one domain at 0 K, from structures that the learned potential PET-MAD proposed. Each functional has its own relaxations. Against measurements, the constants e of stress-free cells in r²SCAN+rVV10 had errors of −13 to +24% (14 values) in AlN and its alloys."], "members": [{"member": "Mg", "r²SCAN+rVV10": 2.44, "r²SCAN": 2.37, "PBEsol": 2.6, "LDA": 2.7}, {"member": "Ca", "r²SCAN+rVV10": 2.23, "r²SCAN": 2.16, "PBEsol": 2.4, "LDA": 2.5}, {"member": "Zn", "r²SCAN+rVV10": 2.23, "r²SCAN": 2.16, "PBEsol": 2.38, "LDA": 2.47}], "agreement": {"margin": 0.015, "all methods": {"on_each_member's_sign": {"agree": 3, "disagree": 0}, "on_each_pair's_order": {"agree": 2, "disagree": 0, "too_close_to_tell": 1}}, "r²SCAN against r²SCAN+rVV10": {"on_each_member's_sign": {"agree": 3, "disagree": 0}, "on_each_pair's_order": {"agree": 2, "disagree": 0, "too_close_to_tell": 1}, "mean_difference": -0.07, "mean_absolute_difference_as_percent_of_the_mean_size": 3.0, "mean_absolute_difference_in_changes_between_members_as_percent_of_their_mean_size": 0.0}, "PBEsol against r²SCAN+rVV10": {"on_each_member's_sign": {"agree": 3, "disagree": 0}, "on_each_pair's_order": {"agree": 2, "disagree": 0, "too_close_to_tell": 1}, "mean_difference": 0.16, "mean_absolute_difference_as_percent_of_the_mean_size": 7.0, "mean_absolute_difference_in_changes_between_members_as_percent_of_their_mean_size": 9.5}, "LDA against r²SCAN+rVV10": {"on_each_member's_sign": {"agree": 3, "disagree": 0}, "on_each_pair's_order": {"agree": 2, "disagree": 0, "too_close_to_tell": 1}, "mean_difference": 0.257, "mean_absolute_difference_as_percent_of_the_mean_size": 11.2, "mean_absolute_difference_in_changes_between_members_as_percent_of_their_mean_size": 14.3}}}, {"quantity": "the wurtzite phase's d33 with its plane clamped, in pm/V", "methods_and_checks": ["DFT, for one domain at 0 K, from structures that the learned potential PET-MAD proposed. Each functional has its own relaxations. Against measurements, the constants d of stress-free cells in r²SCAN+rVV10 had errors of −22 to +28% (9 values) in AlN and its alloys."], "members": [{"member": "Mg", "r²SCAN+rVV10": 9.89, "r²SCAN": 9.53, "PBEsol": 11.78, "LDA": 11.82}, {"member": "Ca", "r²SCAN+rVV10": 9.16, "r²SCAN": 8.84, "PBEsol": 11.05, "LDA": 11.11}, {"member": "Zn", "r²SCAN+rVV10": 8.31, "r²SCAN": 8.0, "PBEsol": 9.83, "LDA": 9.78}], "agreement": {"margin": 0.05, "all methods": {"on_each_member's_sign": {"agree": 3, "disagree": 0}, "on_each_pair's_order": {"agree": 3, "disagree": 0}}, "r²SCAN against r²SCAN+rVV10": {"on_each_member's_sign": {"agree": 3, "disagree": 0}, "on_each_pair's_order": {"agree": 3, "disagree": 0}, "mean_difference": -0.33, "mean_absolute_difference_as_percent_of_the_mean_size": 3.6, "mean_absolute_difference_in_changes_between_members_as_percent_of_their_mean_size": 3.2}, "PBEsol against r²SCAN+rVV10": {"on_each_member's_sign": {"agree": 3, "disagree": 0}, "on_each_pair's_order": {"agree": 3, "disagree": 0}, "mean_difference": 1.77, "mean_absolute_difference_as_percent_of_the_mean_size": 19.4, "mean_absolute_difference_in_changes_between_members_as_percent_of_their_mean_size": 23.4}, "LDA against r²SCAN+rVV10": {"on_each_member's_sign": {"agree": 3, "disagree": 0}, "on_each_pair's_order": {"agree": 3, "disagree": 0}, "mean_difference": 1.78, "mean_absolute_difference_as_percent_of_the_mean_size": 19.6, "mean_absolute_difference_in_changes_between_members_as_percent_of_their_mean_size": 30.4}}}, {"quantity": "the wurtzite phase's thickness coupling kt², in %", "methods_and_checks": ["DFT, for one domain at 0 K, from structures that the learned potential PET-MAD proposed. Each functional has its own relaxations. Against measurements, the coupling of stress-free cells in r²SCAN+rVV10 had errors of −4 to +94% (7 values) in AlN and its alloys."], "members": [{"member": "Mg", "r²SCAN+rVV10": 18.6, "r²SCAN": 17.6, "PBEsol": 21.1, "LDA": 22.2}, {"member": "Ca", "r²SCAN+rVV10": 16.1, "r²SCAN": 15.3, "PBEsol": 18.7, "LDA": 19.8}, {"member": "Zn", "r²SCAN+rVV10": 14.5, "r²SCAN": 13.6, "PBEsol": 16.5, "LDA": 17.3}], "agreement": {"margin": 0.15, "all methods": {"on_each_member's_sign": {"agree": 3, "disagree": 0}, "on_each_pair's_order": {"agree": 3, "disagree": 0}}, "r²SCAN against r²SCAN+rVV10": {"on_each_member's_sign": {"agree": 3, "disagree": 0}, "on_each_pair's_order": {"agree": 3, "disagree": 0}, "mean_difference": -0.9, "mean_absolute_difference_as_percent_of_the_mean_size": 5.5, "mean_absolute_difference_in_changes_between_members_as_percent_of_their_mean_size": 4.9}, "PBEsol against r²SCAN+rVV10": {"on_each_member's_sign": {"agree": 3, "disagree": 0}, "on_each_pair's_order": {"agree": 3, "disagree": 0}, "mean_difference": 2.37, "mean_absolute_difference_as_percent_of_the_mean_size": 14.4, "mean_absolute_difference_in_changes_between_members_as_percent_of_their_mean_size": 14.6}, "LDA against r²SCAN+rVV10": {"on_each_member's_sign": {"agree": 3, "disagree": 0}, "on_each_pair's_order": {"agree": 3, "disagree": 0}, "mean_difference": 3.37, "mean_absolute_difference_as_percent_of_the_mean_size": 20.5, "mean_absolute_difference_in_changes_between_members_as_percent_of_their_mean_size": 22.0}}}, {"quantity": "the wurtzite phase's C33, in GPa", "methods_and_checks": ["DFT, for one domain at 0 K, from structures that the learned potential PET-MAD proposed. Each functional has its own relaxations. Against measurements, the stiffness of stress-free cells in r²SCAN+rVV10 had errors of −16 to +14% (19 values) in AlN and its alloys."], "members": [{"member": "Mg", "r²SCAN+rVV10": 247.0, "r²SCAN": 249.0, "PBEsol": 220.0, "LDA": 228.0}, {"member": "Ca", "r²SCAN+rVV10": 243.0, "r²SCAN": 244.0, "PBEsol": 217.0, "LDA": 225.0}, {"member": "Zn", "r²SCAN+rVV10": 269.0, "r²SCAN": 270.0, "PBEsol": 243.0, "LDA": 253.0}], "agreement": {"margin": 1.5, "all methods": {"on_each_member's_sign": {"agree": 3, "disagree": 0}, "on_each_pair's_order": {"agree": 3, "disagree": 0}}, "r²SCAN against r²SCAN+rVV10": {"on_each_member's_sign": {"agree": 3, "disagree": 0}, "on_each_pair's_order": {"agree": 3, "disagree": 0}, "mean_difference": 1.33, "mean_absolute_difference_as_percent_of_the_mean_size": 0.5, "mean_absolute_difference_in_changes_between_members_as_percent_of_their_mean_size": 3.8}, "PBEsol against r²SCAN+rVV10": {"on_each_member's_sign": {"agree": 3, "disagree": 0}, "on_each_pair's_order": {"agree": 3, "disagree": 0}, "mean_difference": -26.3, "mean_absolute_difference_as_percent_of_the_mean_size": 10.4, "mean_absolute_difference_in_changes_between_members_as_percent_of_their_mean_size": 3.8}, "LDA against r²SCAN+rVV10": {"on_each_member's_sign": {"agree": 3, "disagree": 0}, "on_each_pair's_order": {"agree": 3, "disagree": 0}, "mean_difference": -17.7, "mean_absolute_difference_as_percent_of_the_mean_size": 7.0, "mean_absolute_difference_in_changes_between_members_as_percent_of_their_mean_size": 11.5}}}]}